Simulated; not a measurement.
{"formula": "Cs4RbK3Br8", "space_group": "R-3m", "property": "spin–orbit splittings at the band edges", "method": {"name": "r²SCAN with spin–orbit coupling", "program": "dft", "known_error": "In our tests on 11 semiconductors with no atom heavier than tellurium, r²SCAN's split-off energies were typically 5% under the measured ones (in Carrier and Wei, arXiv:cond-mat/0403409), while its gaps are usually too narrow, and its spin splittings have had only one test against measurement (Sakano et al., arXiv:1205.3005)."}, "notes": ["The bands, and so the gap, were made self-consistent with spin–orbit coupling, with no atom moved.", "The crystal has an inversion, which with time reversal keeps every level twofold, so no band's spins are split.", "The remaining notes are on the crystal's structure and ground state.", "The gap of a halide in r²SCAN+rVV10 is typically 25 to 35% too narrow, by our tests."], "caution": "Some of these results are doubtful; see the notes after them.", "structure": {"cell": {"a": 9.718, "c": 24.268}, "sites": [["Cs", "3a", 0, 0, 0], ["Cs", "9e", 0.5, 0, 0], ["Rb", "3b", 0, 0, 0.5], ["K", "9d", 0.5, 0, 0.5], ["Br", "6c", 0, 0, 0.2408], ["Br", "18h", 0.1637, 0.8363, 0.0915]], "relaxed_in": "r²SCAN+rVV10", "starting_structure": "a calculated one from the Alexandria database"}, "values": {"r²SCAN_gap_without_the_coupling_eV": 4.97, "r²SCAN_gap_with_the_coupling_eV": 4.82, "valence_top_at": "Γ", "conduction_bottom_at": "Γ", "valence_spin_splitting_meV": 0, "valence_spin_splitting_coefficient_α_eV_Å": 0, "conduction_spin_splitting_meV": 0, "conduction_spin_splitting_coefficient_α_eV_Å": 0}, "ground_state": {"method": "r²SCAN+rVV10", "program": "dft", "energy_above_hull_meV_per_atom": 31, "magnetic_order": "none"}, "notes_on_the_results": {"notes": ["Without the coupling, the valence edge at Γ has three levels within 19 meV. With it, the second pair of levels there lies 17 meV lower than the first, and the third 128 meV lower. The closest fit to one threefold level has a split-off energy of 118 meV. That doesn't count as a value, since without the coupling another level lies only 84 meV beyond them, and may be among those pairs.", "Without the coupling, the conduction edge isn't a threefold level that lies clear of the other bands, so it gets no split-off energy."]}, "run_times": {"this_property": ["r²SCAN single point, 2 runs (16 atoms): 9 s (16 k-points) and 23 s (4×4×4 k-mesh) on 4 vCPUs (Intel Xeon).", "r²SCAN single point with band energies (16 atoms, 16 k-points, bands at 26 k-points): 7 s on 16 vCPUs (AMD EPYC).", "r²SCAN single point with band energies (16 atoms, 16 k-points, bands at 4 k-points): 6 s on 4 vCPUs (AMD EPYC).", "r²SCAN+SOC single point with band energies (16 atoms, 16 k-points, with a search for the band edges over many further k-points): 10 s on 16 vCPUs (AMD EPYC).", "Together these used 7.1 vCPU-minutes."]}}